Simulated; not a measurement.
{"formula": "KNiH9C2O10", "space_group": "P-1", "property": "band gap", "method": {"name": "HSE06, without phonons or spin–orbit coupling", "program": "dft", "known_error": "In our tests on 44 magnetic insulators of 3d metals, HSE06 missed the measured gap, mostly an edge of absorption, by 0.7 eV on average, and was usually too wide."}, "notes": ["The least direct gap is taken within one spin.", "Excitations within a partly filled d shell can absorb light far below this gap.", "Coordinates of k are in the reciprocal axes of the conventional cell.", "The remaining notes are on the crystal's structure and ground state.", "r²SCAN+U can choose the wrong magnetic order, or give one to a crystal that really has none."], "caution": "The crystal's structure or ground state is in some doubt; see the notes after the results.", "values": {"band_gap_eV": 5.92, "gap_type": "between opposite spins", "valence_top_at": "zone-boundary point k = (0.5, 0.5, 0)", "conduction_bottom_at": "zone-boundary point k = (0.5, 0.5, 0.5)", "least_direct_gap_eV": 6.34, "least_direct_gap_at": "zone-boundary point k = (0.5, 0.5, 0)", "sizes_of_the_largest_moments_within_atomic_spheres_μB": {"Ni": 1.74}}, "structure": {"cell": {"a": 5.335, "b": 6.618, "c": 6.928, "alpha": 63.34, "beta": 90.42, "gamma": 72.32}, "sites": [["K", "1a", 0, 0, 0], ["Ni", "1h", 0.5, 0.5, 0.5], ["H", "1c", 0, 0.5, 0], ["H", "2i", -0.0076, 0.3398, 0.4243], ["H", "2i", 0.1997, 0.7941, 0.5956], ["H", "2i", 0.3641, 0.2536, 0.8734], ["H", "2i", 0.4238, 0.0855, 0.7559], ["C", "2i", 0.3695, 0.3086, 0.2053], ["O", "2i", 0.1381, 0.7321, 0.504], ["O", "2i", 0.1998, 0.3279, 0.0536], ["O", "2i", 0.2831, 0.4387, 0.2983], ["O", "2i", 0.3945, 0.8386, 0.7497], ["O", "2i", 0.4694, 0.2117, 0.7721]], "relaxed_in": "r²SCAN+U (U = 2.4 eV on Ni)", "starting_structure": "a calculated one from the Open Quantum Materials Database"}, "ground_state": {"method": "r²SCAN+U", "program": "dft", "energy_above_hull_meV_per_atom": 0, "band_gap_eV": 4.54, "magnetic_order": "ferromagnetic", "kind_of_order_is_decided_in_this_method": false}, "notes_on_the_results": {"notes": ["The valence top is in the majority spin, and the conduction bottom in the other.", "The remaining notes are on the crystal's structure and ground state.", "The magnetic order is undecided, since the lowest states are too close to rank with confidence.", "The gap depends on the order: in r²SCAN+U and on the same k-points, another state, with opposed spins and no net moment, has a gap that is 0.13 eV wider."]}, "run_times": {"this_property": ["HSE06 single point with band energies (23 atoms, 36 k-points, bands at 8 k-points, spin-polarised): 41 s on 16 vCPUs (AMD EPYC)."]}}